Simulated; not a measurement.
{"formula": "Ba4PuO5", "space_group": "I4", "property": "magnetic ground state among collinear orders", "method": {"name": "r²SCAN", "program": "dft", "known_error": "On compounds of Ce, Yb and the actinides in our tests, it told rightly whether a magnet has a net moment or is an antiferromagnet in 29 of 41, and gave moments to 30 of 43 that have no magnetic order."}, "notes": ["The moments are spins alone, and a site's is that within a sphere whose radius is about 0.4 of its atom's shortest bond.", "A label such as O1 counts that element's sites, in the structure's order.", "The values with spin–orbit coupling rest on a further run, with no atom moved and the spins started along c. All the others leave it out. A small change in an actinide's spin doesn't show that the coupling matters little.", "A partly filled 5f shell has several states in r²SCAN, and a calculation can end in one that is up to 0.1 eV per atom above the lowest, with another gap and another ranking of the magnetic orders. In our tests, r²SCAN's volumes for metals with moments on plutonium ran from 6% too small to 10% too large.", "The moments on plutonium are the spins alone, without the orbital moment, which opposes the spin and is usually as large or larger. The real moments on plutonium, and their order, may be quite different, and in many such metals they vanish. With five 5f electrons plutonium's real moment is about 1 μB at most, and with six it is zero, so a larger spin here doesn't mean a larger real moment.", "DFT can miss strong correlation in the 5f bands of plutonium, so the real states at the Fermi level may be quite different.", "Without a U, r²SCAN can turn an insulating oxide or halide with moments into a metal.", "r²SCAN can give a metal moments that are too large, or that the real one lacks, and can choose the wrong order."], "caution": "Some of these results are doubtful; see the notes after them.", "values": {"magnetic_order": "antiferromagnetic", "kind_of_order_is_decided_in_this_method": false, "net_moment_μB_per_formula_unit": 0.0, "site_moments_μB": {"Pu": [4.19, -4.19], "O1": [0.04, -0.04]}, "with_spin_orbit": {"sizes_of_spin_moments_μB": {"Pu": 4.01}}, "without_it_on_the_same_k_points": {"sizes_of_spin_moments_μB": {"Pu": 4.19}}, "list_of_orders": [{"order": "the ground state's order (spins opposed in none of the Pu–Pu pairs at 5.55 Å and half at 6.62 Å)", "energy_meV_per_magnetic_atom": -3.2}, {"order": "spins opposed in none of the Pu–Pu pairs at 5.55 Å and all at 6.62 Å", "energy_meV_per_magnetic_atom": -2.2}, {"order": "parallel spins", "energy_meV_per_magnetic_atom": 0}, {"order": "spins opposed in all of the Pu–Pu pairs at 5.55 Å and half at 6.62 Å", "energy_meV_per_magnetic_atom": 5.0}]}, "structure": {"cell": {"a": 8.497, "c": 5.553}, "sites": [["Ba", "8c", 0.1011, 0.3004, 0], ["Pu", "2a", 0, 0, 0.4745], ["O", "2a", 0, 0, 0.0763], ["O", "8c", 0.0899, 0.2663, 0.4997]], "relaxed_in": "r²SCAN", "starting_structure": "a calculated one from the Alexandria database"}, "ground_state": {"method": "r²SCAN", "program": "dft", "energy_above_hull_meV_per_atom": 26}, "notes_on_the_results": {"notes": ["By their coarse meshes of k-points, the list's energies can be several meV off.", "The magnetic order is undecided, since the lowest states are too close to rank with confidence. One of them has a net moment of 5.1 μB per formula unit, and the values are for another. Spins are parallel out to 5.55 Å, and opposed in half of the Pu–Pu pairs at 6.62 Å and in all at 8.50 Å. The spins form alternating (110) layers, 6.0 Å apart.", "This is the lowest state found from six collinear starts. The list's distances and energies, per Pu, are from rougher runs with fewer k-points, on the structure relaxed from parallel spins. With the full k-points, and relaxed only where that promised a gain, this state lies 0.8 meV per Pu below parallel spins. Relaxing this order promised next to no gain, so its structure is the one to which the parallel start relaxed."]}}